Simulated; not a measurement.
{"formula": "Fe4Ni3Si", "space_group": "Immm", "property": "orbital make-up of the electronic states", "method": {"name": "r²SCAN, with Löwdin's projections of the states", "program": "our DFT code", "known_error": "In our tests on 61 crystals, our DFT code and VASP agreed within 0.05 eV on a centre and 1 point on a share nine times in ten, but another choice of orbitals often changes a share by 10 to 60% of itself, and typically moves a centre by 0.1 eV, or by 0.3 for an early metal's d and 0.7 for a metal's p."}, "notes": ["Our DFT code projects the states on free atoms' orbitals, made orthogonal by Löwdin's method, and our own script averages over energy, so counts and shares are approximate.", "A shell's centre is the mean energy of the middle 80% of its filled states, over all its element's atoms, and its marks are the means around their 10% and 90% points. Its count includes its share of the bonds, so a formally empty shell has one too.", "Energies are from the Fermi level, and states are counted down to −12 eV, or −17 for Si 3p. A shell may have gaps between its marks, so its centre is a mean and needn't be a level. Weight in a distant band can pull a mark far out, and the centre too.", "Densities of states are of both spins, and are converged to about 5%, except beside narrow peaks and in dips. Those at the Fermi level are averaged over about 0.1 eV, so beside a steep edge they take in its tail.", "The rest of the states lies in shells that aren't named, such as most elements' outer s, or in no orbital, as between the atoms. Most metals' empty p shells aren't projected on, so their neighbours' counts and shares take in part of that weight.", "The remaining notes are on the crystal's structure and ground state.", "r²SCAN puts the magnetic metals Cr, Fe and Co too low in energy beside many of their compounds, so one that has been made can seem unstable, most of all where that element is among its competing phases.", "r²SCAN can give a metal moments that are too large, or that the real one lacks, and can choose the wrong order."], "values": {"filled_shells": {"Fe 3d": {"electrons_per_atom": 6.7, "centre_eV": -3.08, "lower_mark_eV": -5.1, "upper_mark_eV": -1.0}, "Ni 3d": {"electrons_per_atom": 8.8, "centre_eV": -2.64, "lower_mark_eV": -4.6, "upper_mark_eV": -1.2}, "Si 3p": {"electrons_per_atom": 3.2, "centre_eV": -4.99, "lower_mark_eV": -7.6, "upper_mark_eV": -1.3}}, "states_at_the_fermi_level_per_eV_per_atom": 0.56, "mean_states_per_eV_per_atom_in_ranges_from_the_fermi_level": {"−1.5 to 0 eV": 0.81, "−0.3 to 0 eV": 0.49, "0 to 0.3 eV": 0.76, "0 to 1.5 eV": 0.75}, "shares_at_the_fermi_level_percent": {"Fe 3d": 51, "Ni 3d": 30, "Si 3p": 6, "the rest": 13}, "states_at_the_fermi_level_per_eV_per_atom_of_its_element": {"Fe 3d": 0.57, "Ni 3d": 0.45, "Si 3p": 0.26}}, "structure": {"cell": {"a": 3.69, "b": 3.318, "c": 14.836}, "sites": [["Fe", "4i", 0, 0, 0.2495], ["Fe", "4j", 0.5, 0, 0.3762], ["Ni", "2a", 0, 0, 0], ["Ni", "4j", 0.5, 0, 0.1178], ["Si", "2c", 0.5, 0.5, 0]], "relaxed_in": "r²SCAN", "starting_structure": "a calculated one from the Alexandria database"}, "ground_state": {"method": "r²SCAN", "program": "our DFT code", "energy_above_hull_meV_per_atom": 74, "magnetic_order": "ferromagnetic"}, "notes_on_the_results": {"notes": ["Within 1.5 eV of the Fermi level the density of states, per eV and atom and averaged over about 0.1 eV, is highest (1.39) at −1.35 eV. Within 1.5 eV of the Fermi level it is lowest (0.46) at −0.10 eV."]}, "run_times": {"this_property": ["Our DFT code, r²SCAN single point with density of states (8 atoms, 11×11×11 k-mesh, 20×20×20 k-mesh for the density of states, spin-polarised): 2.4 min on 16 vCPUs (Intel Xeon)."]}}